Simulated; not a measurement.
{"formula": "Ca2Pb", "space_group": "Pnma", "property": "electronic permittivity and Born charges", "method": {"name": "HSE06 perturbation theory, with the ions held, on the structure from r²SCAN", "program": "dft", "known_error": "In our tests of HSE06 on 19 crystals without moments, the electronic permittivity was typically 2% from the measured one, and at worst 35% too low."}, "notes": ["The structure's stability wasn't tested in HSE06.", "The remaining notes are on the crystal's structure and ground state.", "The ground state's two gaps alone don't show whether spin–orbit coupling has inverted the bands.", "Without spin–orbit coupling, the gap in r²SCAN of a compound of Pb, Bi or Po can be far wider than the real one, as it is in PbTe and Bi₂Te₃.", "With spin–orbit coupling a gap in r²SCAN is usually too narrow, unless the bands are inverted, so it needn't be nearer the real one than the gap without."], "caution": "Some of these results are doubtful; see the notes after them.", "values": {"electronic_permittivity": null, "refractive_index": null, "principal_refractive_indices": null, "birefringence": null, "reflectance_below_the_gap": null, "electronic_polarisability_Å3_per_formula_unit": null, "electronic_permittivity_tensor": null, "born_charges_e": null}, "structure": {"cell": {"a": 7.991, "b": 5.111, "c": 9.581}, "sites": [["Ca", "4c", 0.021, 0.25, 0.184], ["Ca", "4c", 0.1575, 0.25, 0.5717], ["Pb", "4c", 0.2507, 0.25, 0.8928]], "relaxed_in": "r²SCAN", "starting_structure": "a calculated one from the Materials Project"}, "ground_state": {"method": "r²SCAN", "program": "dft", "energy_above_hull_meV_per_atom": 0, "magnetic_order": "none"}, "notes_on_the_results": {"notes": ["The numbers that follow are only as calculated, and are too unsure to count as results. The response to a field didn't converge with the k-points of our usual mesh, and no finer one was run.", "Electronic permittivity ε∞, with the ions held: 16.20 along a, 13.57 along b and 14.51 along c, with a mean of 14.76. Well below the gap and above the vibrations, the mean gives a refractive index of 3.842, and the birefringence is 0.341.", "Born charges in e, as means over directions: Ca1 +2.12 (principal values +1.81, +2.20 and +2.36), Ca2 +1.49 (principal values +1.29, +1.46 and +1.72), Pb −3.61.", "Where the gap without exact exchange is narrow or closed, as it is here, HSE06's electronic permittivity can be far off.", "Spin–orbit coupling may invert the bands, and these values, which leave it out, could then be far off."]}, "run_times": {"this_property": ["HSE06 single point (12 atoms, 24 k-points): 31 s on 16 vCPUs (Intel Xeon).", "HSE06 DFPT permittivity and Born charges with their ground state (12 atoms, 24 k-points): 17 min on 32 vCPUs (Intel Xeon).", "Together these used 9.2 vCPU-hours."]}}